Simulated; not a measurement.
{"formula": "K3CeF8", "space_group": "Pm-3m", "property": "plasma frequency and Fermi velocity", "method": {"name": "r²SCAN", "program": "The DFT code and BoltzTraP2 26.3.1", "known_error": "In our tests on 28 metals, its plasma frequencies missed the measured ones by 13% in the median and were mostly too high, most of all in the magnets Fe and FeSn, at 1.7 and 2.6 times the measured."}, "notes": ["BoltzTraP2 interpolated the bands from 110 irreducible k-points. The sums over the Fermi surface are at 300 K, without spin–orbit coupling. The plasma frequency is Drude's, unscreened. All electrons are taken to have one mean free path λ, which isn't calculated. Correlations that make electrons heavier are left out.", "These are the figures of the magnetic order that is given, and can change much with that order.", "Where Ce's 4f states lie at the Fermi level, their correlation can make the real velocity and plasma frequency far lower.", "The remaining notes are on the crystal's structure and ground state.", "r²SCAN leaves the 4f electron of trivalent Ce at the Fermi level, which can make an insulator a metal. A partly filled 4f shell has several states in r²SCAN, and a calculation can end in one that is up to 0.1 eV per atom above the lowest.", "Without a U, r²SCAN can turn an insulating oxide or halide with moments into a metal.", "r²SCAN can give a metal moments that are too large, or that the real one lacks, and can choose the wrong order."], "structure": {"cell": {"a": 5.944}, "sites": [["K", "3c", 0, 0.5, 0.5], ["Ce", "1a", 0, 0, 0], ["F", "8g", 0.2205, 0.2205, 0.2205]], "relaxed_in": "r²SCAN", "starting_structure": "a calculated one from the Alexandria database"}, "values": {"plasma_frequency_eV": 0.59, "rms_fermi_velocity_1e5_m_per_s": 0.57, "resistivity_times_mean_free_path_1e-16_ohm_m2": 86.5, "spin_polarisation_of_current_percent": -100}, "ground_state": {"method": "r²SCAN", "program": "dft", "energy_above_hull_meV_per_atom": 58, "magnetic_order": "ferromagnetic", "kind_of_order_is_decided_in_this_method": false}, "notes_on_the_results": {"notes": ["The mean plasma frequency is 0.00 eV for the majority spin and 0.59 eV for the minority spin, which add in squares. In these sums the two spins have 0.00 and 0.72 states per eV and atom. With one relaxation time, the current's spin polarisation is 100%, in favour of the minority spin.", "The remaining notes are on the crystal's structure and ground state.", "The ground state's Fermi level lies about 0.1 eV below a gap of about 3.0 eV, with 1 hole between them for every 12 atoms."]}, "run_times": {"this_property": ["r²SCAN single point with band energies, 5 runs (12 atoms, 500 k-points, spin-polarised): from 11 s (bands at 56 k-points) to 54 s (bands at 320 k-points) on 16 vCPUs (Intel Xeon), summing to 2.3 min.", "BoltzTraP2, band interpolation and Boltzmann transport, 3 runs (12 atoms, 13 bands): from 4 s (110 irreducible k-points) to 6 s (56 irreducible k-points) on 4 vCPUs (AMD EPYC), summing to 15 s.", "Together these used 38 vCPU-minutes."]}}